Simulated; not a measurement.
{"formula": "BeGa2S4", "space_group": "I-42m", "property": "band gap", "method": {"name": "HSE06, without phonons or spin–orbit coupling, but for the values that name the coupling", "program": "dft", "known_error": "In our tests on 150 semiconductors to which it gave 1 to 4 eV, HSE06 missed the measured gap by 0.3 eV on average, and was up to about 1 eV too narrow in ionic ones."}, "values": {"band_gap_eV": 3.43, "gap_type": "direct", "valence_top_at": "Γ", "conduction_bottom_at": "Γ", "least_direct_gap_eV": 3.43, "band_gap_with_spin_orbit_eV": 3.41}, "structure": {"cell": {"a": 5.174, "c": 10.086}, "sites": [["Be", "2a", 0, 0, 0], ["Ga", "4d", 0, 0.5, 0.25], ["S", "8i", 0.2428, 0.2428, 0.114]], "relaxed_in": "r²SCAN", "starting_structure": "a calculated one, made by putting other elements into a structure from the Materials Project or the Crystallography Open Database and relaxing it with the learned potential PET-OMat"}, "ground_state": {"method": "r²SCAN", "program": "dft", "energy_above_hull_meV_per_atom": 0, "band_gap_eV": 2.79, "magnetic_order": "none"}, "notes_on_the_results": {"notes": ["The gap with spin–orbit coupling is HSE06's, less the 0.02 eV that the coupling takes from the gap in r²SCAN on this structure."]}, "run_times": {"this_property": ["HSE06 single point with band energies (7 atoms, 75 k-points, bands at 4 k-points): 9 s on 16 vCPUs (AMD EPYC).", "r²SCAN+SOC single point with band energies (7 atoms, 75 k-points, with a search for the band edges over many further k-points): 6 s on 16 vCPUs (AMD EPYC).", "Together these used 4.0 vCPU-minutes.", "Of these, the runs added for a study of the band edges with spin–orbit coupling (methods run: r²SCAN+SOC) used 96 vCPU-seconds.", "A calculation may also rest on runs that weren't added for it."]}}